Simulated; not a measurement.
{"formula": "BaSeS3", "space_group": "Pnma", "property": "lattice thermal conductivity", "of": {"temperature_K": 600}, "method": {"name": "the phonons' Boltzmann equation with three-phonon, four-phonon and isotope scattering, and wave-like tunnelling between branches, on forces from r²SCAN+rVV10", "program": "The DFT code, phono3py 4.13 and FourPhonon 1.3, with our own scripts for the force constants", "known_error": "In our test of r²SCAN near 300 K on 7 crystals with such strongly damped phonons, it was typically a factor of 1.4 from the measured value, and mostly too low."}, "notes": ["The crystal is taken as perfectly ordered, and any mixing of its elements on one kind of site, as in a solid solution, would usually lower the conductivity, and greatly if their masses differ widely.", "The conductivity is a mean over directions, for the perfect lattice as it is at 0 K, whether or not that survives to this temperature.", "The force constants were fitted to the forces in 70 randomly displaced supercells, with Born charges found by perturbation theory with r²SCAN.", "The strongest bonds set the cubic forces' share, which says little of a loosely held atom.", "The carriers' medians are weighted by the heat that each mode carries, and that of the free path needn't be the product of the other two. These medians follow whichever modes still carry the heat, so more scattering can raise them.", "Branches are counted from the lowest at each wavevector.", "The phonons' mesh has 315 wavevectors, and a listed mode's share of the heat is that of all its equivalent wavevectors together. The modes nearest Γ also stand for the longer waves that the mesh misses, so their shares, and those of the lowest frequencies, depend on the mesh.", "Tunnelling between branches is in the conductivity, and is left out of the shares of the heat and of the medians.", "An element's sites are numbered in the order in which the structure lists them.", "Wavevectors q are in the reciprocal axes of the conventional cell.", "The remaining notes are on the crystal's structure and ground state.", "The gap in r²SCAN+rVV10 is typically 20 to 30% too narrow, by our tests."], "caution": "Some of these results are doubtful; see the notes after them.", "values": {"conductivity_W_per_m_K": 0.67, "conductivity_by_axis_W_per_m_K": {"a": 0.57, "b": 0.73, "c": 0.7}, "isotopically_pure_conductivity_W_per_m_K": 0.67, "conductivity_in_100_nm_grains_W_per_m_K": 0.6, "conductivity_by_axis_within_one_100_nm_grain_W_per_m_K": {"a": 0.49, "b": 0.67, "c": 0.62}, "frequency_below_which_heat_is_carried_in_100_nm_grains_cm-1": {"50%": 39, "90%": 123}, "percent_of_heat_by_the_lowest_three_branches_in_100_nm_grains": 61, "lattice_thermal_diffusivity_mm2_per_s": 0.43, "isochoric_heat_capacity_MJ_per_m3_K": 1.54, "heat_carriers": {"median_free_path_nm": 8.8, "median_speed_km_per_s": 2.0, "median_lifetime_ps": 3.8, "percent_of_heat_capacity_that_carries_half_the_heat": 0.73}, "frequency_below_which_heat_is_carried_cm-1": {"50%": 34, "90%": 113}, "percent_of_heat_by_frequency_cm-1": {"0 to 25": 30, "25 to 50": 38, "50 to 75": 14, "75 to 100": 6, "100 to 125": 4, "125 to 150": 2, "150 to 175": 1, "175 to 200": 1, "200 to 225": 1, "over 225": 4}, "percent_of_heat_by_branch": {"1": 22, "2": 18, "3": 26, "4": 3, "5": 4, "6": 2, "7 to 60": 25}, "modes_that_carry_the_most_heat": [{"branch": 3, "at": "q = (1/7, 0, 0)", "equivalent_wavevectors": 2, "frequency_cm-1": 20, "speed_km_per_s": 3.0, "lifetime_ps": 23, "percent_of_heat": 4.4}, {"branch": 3, "at": "q = (0, 0, 1/5)", "equivalent_wavevectors": 2, "frequency_cm-1": 24, "speed_km_per_s": 3.9, "lifetime_ps": 12, "percent_of_heat": 3.6}, {"branch": 3, "at": "q = (1/7, 0, 1/5)", "equivalent_wavevectors": 4, "frequency_cm-1": 34, "speed_km_per_s": 3.6, "lifetime_ps": 8.4, "percent_of_heat": 3.5}, {"branch": 3, "at": "q = (0, 1/9, 1/5)", "equivalent_wavevectors": 4, "frequency_cm-1": 33, "speed_km_per_s": 3.9, "lifetime_ps": 5.7, "percent_of_heat": 2.7}, {"branch": 3, "at": "q = (1/7, 1/9, 1/5)", "equivalent_wavevectors": 8, "frequency_cm-1": 39, "speed_km_per_s": 3.4, "lifetime_ps": 3.6, "percent_of_heat": 2.4}, {"branch": 3, "at": "q = (0, 1/9, 0)", "equivalent_wavevectors": 2, "frequency_cm-1": 25, "speed_km_per_s": 4.3, "lifetime_ps": 7.0, "percent_of_heat": 2.1}, {"branch": 3, "at": "q = (1/7, 1/9, 0)", "equivalent_wavevectors": 4, "frequency_cm-1": 30, "speed_km_per_s": 3.7, "lifetime_ps": 4.5, "percent_of_heat": 2.0}, {"branch": 1, "at": "q = (1/7, 1/9, 0)", "equivalent_wavevectors": 4, "frequency_cm-1": 19, "speed_km_per_s": 2.1, "lifetime_ps": 13, "percent_of_heat": 2.0}], "heat_capacity_weighted_anharmonic_linewidth_percent_of_frequency": 8.0, "cubic_forces_at_classical_thermal_displacements_percent_of_harmonic": 27, "four_phonon_percent_of_heat_carrying_phonons_scattering": 14, "tunnelling_percent_of_conductivity": 27}, "structure": {"cell": {"a": 7.197, "b": 6.701, "c": 10.93}, "sites": [["Ba", "4c", 0.2473, 0.25, 0.0846], ["Se", "4c", 0.0056, 0.25, 0.7453], ["S", "4c", 0.142, 0.25, 0.5646], ["S", "8d", 0.1323, 0.5084, 0.8382]], "relaxed_in": "r²SCAN+rVV10", "starting_structure": "a calculated one from the Alexandria database"}, "ground_state": {"method": "r²SCAN+rVV10", "program": "dft", "energy_above_hull_meV_per_atom": 35, "magnetic_order": "none"}, "notes_on_the_results": {"notes": ["The conductivity would be 15% higher without four-phonon scattering, and unchanged in the relaxation-time approximation.", "Our own correction for the longest sound waves, which phono3py's mesh samples poorly, gives 12% of the conductivity.", "The grains' walls are taken to scatter every phonon. The conductivity in grains includes 0.18 W/(m K) of tunnelling, which was calculated again with the walls' scattering added to the modes' widths. The values by axis within one grain include tunnelling.", "Tunnelling isn't calculated again for the mean values without four-phonon scattering and with one isotope of each element, but is held at 0.18 W/(m K).", "By the fitted force constants, the lowest optical mode at Γ is 55 cm⁻¹, moving the atoms mostly along b, with 78% of its kinetic energy on Ba and 19% on S (12% on S2); and the lowest mode of the waves that double the cell, at q = (0, 0, 1/2), is 32 cm⁻¹, moving the atoms mostly along b, with 50% of its kinetic energy on Ba, 28% on S (18% on S2) and 22% on Se. Under 40 cm⁻¹ the fit can be off by tens of cm⁻¹, and can hide a weak instability. A mode can be low because its atoms are heavy, so these shares needn't show which atom is held most loosely.", "At 600 K its phonons are strongly damped. Heat then also shifts their frequencies, which is left out, and can change the value by a third or more.", "A separate calculation of its harmonic spectrum, by frozen waves, found no imaginary mode at its own wavevectors."]}, "run_times": {"this_property": ["Drawing of randomly displaced supercells: 2 s on 4 vCPUs (AMD EPYC).", "r²SCAN+rVV10 single point, 74 runs: from 9 s (60 atoms, 6 k-points) to 55 s (100 atoms, 12 k-points) on 16 vCPUs, summing to 26 min.", "r²SCAN DFPT permittivity and Born charges with their ground state (20 atoms, 36 k-points, further k-points of its own for the field's response): 64 s on 16 vCPUs (AMD EPYC).", "phono3py and FourPhonon, phonon Boltzmann transport with three-phonon scattering and randomly sampled four-phonon processes, after a fit of force constants to given forces (20 atoms, 315 three-phonon q-points): 4.9 min on 16 vCPUs (AMD EPYC).", "Together these used 8.5 vCPU-hours."]}}